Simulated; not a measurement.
{"formula": "Ba8In6O17", "space_group": "C2/m", "property": "large polarons", "method": {"name": "r²SCAN, by Fröhlich's model and Feynman's solution of it, from the band masses, the Born charges and the vibrations at Γ", "program": "dft", "known_error": "In our tests on six simple semiconductors and halides, the electrons' coupling lay within 20% of the value that follows from measurements in five (listed by Devreese, arXiv:cond-mat/0004497) and was half of it in CuCl (whose measured phonon we took from memory), and holes, edges of d or f bands and compounds of Pb, Bi or Po weren't tested."}, "notes": ["Spin–orbit coupling is left out. Where an edge is made of the levels of In, other than s levels, it can change that carrier's mass severalfold, and the other values change with the mass.", "Masses are in electron masses, at the polar phonons' energy from each band edge, and α is the Fröhlich coupling. The model leaves out short-range forces, which can trap a carrier whatever its α.", "The remaining notes are on the crystal's structure and ground state.", "The gap of an oxide of Zn, Cd, In or tetravalent Sn in r²SCAN is often half the real one."], "caution": "Some of these results are doubtful; see the notes after them.", "structure": {"cell": {"a": 6.122, "b": 29.406, "c": 6.107, "beta": 90.07}, "sites": [["Ba", "8j", 0.2429, 0.2055, 0.7654], ["Ba", "8j", 0.2431, 0.4316, 0.2573], ["In", "4i", 0.2368, 0, 0.2361], ["In", "8j", 0.229, 0.3598, 0.726], ["O", "2a", 0, 0, 0], ["O", "2b", 0, 0.5, 0], ["O", "2c", 0, 0, 0.5], ["O", "4g", 0, 0.3629, 0], ["O", "4h", 0, 0.1339, 0.5], ["O", "4h", 0, 0.3415, 0.5], ["O", "8j", 0.1841, 0.2074, 0.1946], ["O", "8j", 0.189, 0.432, 0.6927]], "relaxed_in": "r²SCAN", "starting_structure": "a calculated one from the Materials Project"}, "values": {"electron_frohlich_coupling": null, "electron_polaron_binding_meV": null, "electron_polaron_mass_m_e": null, "hole_frohlich_coupling": null, "hole_polaron_binding_meV": null, "hole_polaron_mass_m_e": null, "mean_longitudinal_polar_phonon_meV": null}, "ground_state": {"method": "r²SCAN", "program": "dft", "energy_above_hull_meV_per_atom": 80, "magnetic_order": "none"}, "notes_on_the_results": {"notes": ["A vibration at Γ is imaginary, at 81i cm⁻¹, so the crystal would distort. That vibration's kinetic energy is 96% O.", "ε∞ is 4.24. What follows is for the undistorted crystal, and leaves out any vibration that stays imaginary with the long wave's own field. By the others, 1/ε∞ − 1/ε₀, as a mean over directions, is 0.178. The longitudinal polar modes that screen most lie between 17 and 76 meV. One mean stands for them only roughly. Of all this, only ε∞ counts as a value.", "Electrons, at Γ: the conductivity mass is 0.41, and α uses ⟨√m⟩² = 0.42. Summed over the polar modes, α is 2.05, and with a mean phonon of 45 meV the length √(ħ/2mω) is 14.2 Å. The polaron is bound by 96.0 meV, and its mass is 0.61. None of these numbers for the electrons counts as a value, since the crystal would distort.", "Holes, at Γ: the conductivity mass is 0.98, and α uses ⟨√m⟩² = 1.7. Summed over the polar modes, α is 4.21, and with a mean phonon of 45 meV the length √(ħ/2mω) is 7.2 Å. The polaron is bound by 200 meV, and its mass is 4.3. With the band's anisotropy, the coupling is taken to add to the polaron's mass as α = 5.22 would in a round band. By direction and band, the masses run from about 0.49 to 6.2 or more, so one mass stands for them only roughly. None of these numbers for the holes counts as a value, since the crystal would distort.", "With so narrow a calculated gap, ε∞ and a light band's mass can be far off, and the polarons' values with them.", "The remaining notes are on the crystal's structure and ground state.", "The crystal's relaxation began in space group P-1 with 31 atoms in the primitive cell, and ended within 0.03 Å of the higher symmetry of space group C2/m."]}, "run_times": {"this_property": ["r²SCAN DFPT Γ-point phonons, permittivity and Born charges with their ground state (31 atoms, 50 k-points, further k-points of its own for the field's response): 9.8 min on 16 vCPUs (AMD EPYC).", "r²SCAN single point with band energies (31 atoms, 50 k-points, bands at 189 k-points): 72 s on 16 vCPUs (Intel Xeon).", "Together these used 2.9 vCPU-hours."]}}